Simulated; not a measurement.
{"molecule": "LaCl3(NMe3)", "what": "How trichloro(trimethylamine)lanthanum ionises, takes up an electron and breaks into ions, in the gas", "formula": "C3H9Cl3LaN", "ligands": {"NMe3": "trimethylamine"}, "about": "Each species is calculated as one molecule in vacuum, in its lowest form found. Molecules are chosen to fill series, and some have never been made.", "series": ["The ions of MCl3(NMe3), in the gas", "The ions of LaCl3L (L neutral), in the gas", "Ions by the loss of Cl from MCl3(NMe3), in the gas", "Ions by the loss of Cl from LaCl3L (L neutral), in the gas", "Ions by the loss of NMe3 from MCl3(NMe3), in the gas", "Ions by the loss of L from LaCl3L (L neutral), in the gas"], "method": {"program": "PySCF 2.15.1, with density fitting. Our own code converges most of its orbitals, by direct minimisation, moves the atoms, and does some of its sums in a faster order.", "structures": "Relaxed in ωB97X-D3(BJ) and def2-TZVP (def2-SVP on C and H past 12 atoms), with core potentials beyond Kr, and with diffuse s and p functions for an anion. Differences of its forces gave the harmonic vibrations. Hirshfeld's charges and spins rest on spherical, spin-restricted Hartree–Fock atoms in their ground configurations, with fractional fillings.", "search": "A neutral's shapes, conformers and spins were searched with the learned potential OrbMol-v2, and then with DFT. Each ion was relaxed in its likely spins, first in def2-SVP, from the neutral's structure, from forms that the potential proposed and, with up to 8 atoms, from stretched and bent ones. It's the lowest form that any start reached, even if its bonds changed. Other isomers weren't searched for, and may lie lower.", "energies": "Differences of single points on those structures, with all electrons and scalar relativity (X2C), in x2c-TZVPPall with diffuse s, p and d functions (on H, x2c-TZVPall with a diffuse s). Each electronic state is the lowest found in ωB97X-D3(BJ), and the other methods start from it. Open shells are unrestricted, and so is a singlet where that was found to lower it. The main method is ωB97M-V, whose VV10 term is added after convergence, and B2GP-PLYP is a double hybrid. Each species has the spin that is lowest in ωB97M-V, unless all three other functionals put another lower. PBE0, and r²SCAN more so, tend to spread a hole or an extra electron too widely, which makes such ions too stable. An anion counts only if it holds its electron, in ωB97M-V and at its own structure, since the energy of one that doesn't depends on the basis.", "shared_terms": "Every method's value includes the same spin–orbit shift, from two-component X2C with Boettger's screening, in a split-valence basis, with 30% exact and 70% non-collinear Slater exchange, whose spin part is scaled where a transition metal's spin would otherwise change. In tests that scaling itself lowered a state by up to 0.14 eV (2% of an ionisation energy), and which states had it isn't recorded. The shift can also miss much of a degenerate level's lowering, which matters most in small radicals of heavy metals. Adiabatic values and thresholds are for 0 K, with the same unscaled zero-point energies. Vertical ones have none. An affinity is positive where the anion lies below the neutral.", "neutrals_whose_search_was_refined_in_PBE0-D3(BJ)_in_dft": ["LaCl3(NMe3)", "LaCl3", "NMe3"]}, "checks_against_measurements": ["On 24 measured vertical ionisation energies of transition metals' compounds (d⁰ and d¹⁰ halides and oxides, metallocenes and two carbonyls), ωB97M-V is off by a mean of 0.22 eV (2.3%), which passes the limit of 5% that was set beforehand, as do its trends. It had no case like this one, so this counts as unchecked.", "On 23 measured adiabatic ionisation energies of transition metals' compounds (small oxides, carbonyls, Cp compounds and three monofluorides), ωB97M-V is off by a mean of 0.22 eV (2.9%), which passes the limit of 5% that was set beforehand, as do its trends. It had no case like this one, so this counts as unchecked.", "On 36 measured adiabatic electron affinities of transition metals' compounds (mostly oxides and carbonyls, with only two halides), ωB97M-V is off by a mean of 0.20 eV (9.8%), which passes the limit of 12% that was set beforehand, as do its trends. It had no case like this one, so this counts as unchecked.", "On 14 measured vertical detachment energies (two thirds of them of metal halides' closed-shell anions), ωB97M-V is off by a mean of 0.13 eV (2.7%), but that is too few to judge. It gave no value for 1 more. Its mean signed error is -2.0%, and its largest is 0.22 eV. Its differences between related molecules are 17% off, and 5 of the 5 that are clearly not zero have the right sign. The other methods' mean errors are PBE0-D3(BJ) 11.1% on 14, r²SCAN-D4 15.0% on 14, B2GP-PLYP-D3(BJ) 5.4% on 14, CCSD(T) 1.2% on 14.", "On 16 measured thresholds of dissociative ionisation (of halomethanes, three hydrides and three carbonyls), ωB97M-V is off by a mean of 0.25 eV (2.1%), which passes the limit of 3% that was set beforehand, as do its trends. It had no case like this one, so this counts as unchecked.", "Vertical affinities and the other thresholds have no check of their own."], "check_of_the_search": "120 of these molecules, of up to 25 atoms, were drawn at random and calculated again from other starts, with twice the search. Of 63 main-group ones, 59 kept their ionisation energies and adiabatic affinity within 0.05 eV (about 0.5% of an ionisation energy), and in 1 a value changed by over 0.2 eV or only one search found the ion. Of 57 with a transition metal, 54 kept their ionisation energies and adiabatic affinity within 0.05 eV (about 0.5% of an ionisation energy), and in none a value changed by over 0.2 eV or only one search found the ion.", "check_in_a_second_code": "Psi4 1.11 repeated ωB97M-V's single points for 56 small molecules drawn at random, from its own first guess and with no search for the electronic state. Of 99 adiabatic ionisation energies and affinities, 88 agree within 0.02 eV (about 0.2% of an ionisation energy, or 1% of an affinity), and 9 differ by over 0.1 eV. In 8 of those Psi4's total energies are the higher, as they would be if it stopped in a higher state. The median difference is 0.3 meV. ", "doubts": ["Some of these results are doubtful; see the notes after them."], "ionisation": {"vertical_ionisation_energy": {"eV": {"ωB97M-V": 10.55, "PBE0-D3(BJ)": 9.93, "r²SCAN-D4": 9.52, "B2GP-PLYP-D3(BJ)": 10.62}, "agreement": "They agree on its sign, and span 1.10 eV (10% of ωB97M-V's).", "of_which_eV": {"spin–orbit": -0.05}}, "adiabatic_ionisation_energy": {"the_ion_is": "loosely held pieces", "eV": {"ωB97M-V": 8.55, "PBE0-D3(BJ)": 8.34, "r²SCAN-D4": 8.21, "B2GP-PLYP-D3(BJ)": 8.67}, "agreement": "They agree on its sign, and span 0.46 eV (5% of ωB97M-V's).", "of_which_eV": {"zero-point": -0.07, "spin–orbit": 0.0}}, "the_ion's_relaxation_from_the_neutral's_structure_in_ωB97M-V_eV": -1.98, "the_orbital_that_is_emptied_in_ωB97M-V": {"percent_on": {"N 2p": 44, "Cl 3p": 23, "H 1s": 17, "C 2p": 7}, "rms_radius_Å": 2.3, "without_that_electron_it_is_a": "doublet"}, "notes": ["LaCl3(NMe3)⁺ has 1 stretched or broken La–N bond (4.30 Å). Without the long bond, its pieces are LaCl3 (Hirshfeld charge +0.13) and C3H9N (Hirshfeld charge +0.87).", "A spectrum is unlikely to show the adiabatic value, since that form is so unlike the neutral, and a barrier may lie between them.", "In the search's def2-SVP, the lowest form with the neutral's bonds is a doublet 1.6 eV higher, which may not be a minimum."]}, "attachment": {"adiabatic_electron_affinity": {"eV": {"ωB97M-V": 0.44, "PBE0-D3(BJ)": 0.56, "r²SCAN-D4": 0.62, "B2GP-PLYP-D3(BJ)": 0.5}, "agreement": "They agree on its sign, and span 0.18 eV (41% of ωB97M-V's).", "of_which_eV": {"zero-point": 0.02, "spin–orbit": 0.0}}, "anion's_vertical_detachment_energy": {"eV": {"ωB97M-V": 1.05, "PBE0-D3(BJ)": 1.21, "r²SCAN-D4": 1.24, "B2GP-PLYP-D3(BJ)": 1.16}, "agreement": "They agree on its sign, and span 0.19 eV (18% of ωB97M-V's).", "of_which_eV": {"spin–orbit": 0.0}}, "the_extra_electron's_orbital_in_the_relaxed_anion_in_ωB97M-V": {"percent_on": {"La 5d": 46, "La 6s": 33, "beyond the free atoms' filled and partly filled shells": 16}, "rms_radius_Å": 2.5, "without_that_electron_it_is_a": "singlet"}, "notes": ["At the neutral's structure, LaCl3(NMe3)⁻ isn't bound in these calculations, so no vertical affinity is given.", "With its dipole of 4.5 D in ωB97M-V, the neutral may hold an electron very weakly at its own structure, farther out than these bases reach."]}, "breaking": {"a_threshold_is": "The least energy that an electron has to bring, for two parts at rest in their lowest forms. An ion can appear later than that, since no barrier or rate of breaking is calculated, and attachment happens only at the molecule's resonances, which aren't calculated either. A negative threshold means that the step gives out energy. To break a bond into neutrals or an ion pair, an electron usually has to excite the molecule first, which can take several eV more than the energy given. Only the breaks that are listed were calculated, and another, such as one within a ligand or the loss of H2 or HX, may need less.", "breaks": [{"parts": [{"species": "LaCl2(NMe3)", "name": "dichloro(trimethylamine)lanthanum", "spins": {"LaCl2(NMe3)": "doublet", "LaCl2(NMe3)⁺": "singlet", "LaCl2(NMe3)⁻": "singlet"}, "in_ωB97M-V_eV": {"adiabatic ionisation energy": 4.88, "adiabatic electron affinity": 0.59}}, {"species": "Cl", "name": "chlorine atom", "spins": {"Cl": "doublet", "Cl⁺": "triplet", "Cl⁻": "singlet"}, "in_ωB97M-V_eV": {"adiabatic ionisation energy": 12.99, "adiabatic electron affinity": 3.59}}], "thresholds": [{"bond dissociation energy at 0 K": "LaCl3(NMe3) → LaCl2(NMe3) + Cl", "eV": {"ωB97M-V": 5.75, "PBE0-D3(BJ)": 5.58, "r²SCAN-D4": 5.6, "B2GP-PLYP-D3(BJ)": 5.7}, "agreement": "They agree on its sign, and span 0.17 eV (3% of ωB97M-V's).", "of_which_eV": {"zero-point": -0.04, "spin–orbit": -0.06}}, {"dissociative ionisation": "e⁻ + LaCl3(NMe3) → LaCl2(NMe3)⁺ + Cl + 2 e⁻", "eV": {"ωB97M-V": 10.63, "PBE0-D3(BJ)": 10.54, "r²SCAN-D4": 10.55, "B2GP-PLYP-D3(BJ)": 10.63}, "agreement": "They agree on its sign, and span 0.09 eV (1% of ωB97M-V's).", "of_which_eV": {"zero-point": -0.04, "spin–orbit": -0.05}, "dissociation_energy_of_LaCl3(NMe3)⁺_into_these_in_ωB97M-V_eV": 2.09}, {"dissociative ionisation": "e⁻ + LaCl3(NMe3) → LaCl2(NMe3) + Cl⁺ + 2 e⁻", "eV": {"ωB97M-V": 18.74, "PBE0-D3(BJ)": 18.55, "r²SCAN-D4": 18.62, "B2GP-PLYP-D3(BJ)": 18.58}, "agreement": "They agree on its sign, and span 0.19 eV (1% of ωB97M-V's).", "of_which_eV": {"zero-point": -0.04, "spin–orbit": -0.03}, "dissociation_energy_of_LaCl3(NMe3)⁺_into_these_in_ωB97M-V_eV": 10.19}, {"dissociative attachment": "e⁻ + LaCl3(NMe3) → LaCl2(NMe3)⁻ + Cl", "eV": {"ωB97M-V": 5.16, "PBE0-D3(BJ)": 5.14, "r²SCAN-D4": 4.98, "B2GP-PLYP-D3(BJ)": 5.15}, "agreement": "They agree on its sign, and span 0.18 eV (3% of ωB97M-V's).", "of_which_eV": {"zero-point": -0.04, "spin–orbit": -0.07}, "dissociation_energy_of_LaCl3(NMe3)⁻_into_these_in_ωB97M-V_eV": 5.6}, {"dissociative attachment": "e⁻ + LaCl3(NMe3) → LaCl2(NMe3) + Cl⁻", "eV": {"ωB97M-V": 2.17, "PBE0-D3(BJ)": 2.06, "r²SCAN-D4": 2.02, "B2GP-PLYP-D3(BJ)": 2.19}, "agreement": "They agree on its sign, and span 0.17 eV (8% of ωB97M-V's).", "of_which_eV": {"zero-point": -0.04, "spin–orbit": -0.02}, "dissociation_energy_of_LaCl3(NMe3)⁻_into_these_in_ωB97M-V_eV": 2.61}, {"ion pair": "e⁻ + LaCl3(NMe3) → LaCl2(NMe3)⁺ + Cl⁻ + e⁻", "eV": {"ωB97M-V": 7.05, "PBE0-D3(BJ)": 7.02, "r²SCAN-D4": 6.98, "B2GP-PLYP-D3(BJ)": 7.13}, "agreement": "They agree on its sign, and span 0.15 eV (2% of ωB97M-V's).", "of_which_eV": {"zero-point": -0.04, "spin–orbit": -0.01}}]}, {"parts": [{"species": "LaCl3", "name": "lanthanum trichloride", "spins": {"LaCl3": "singlet", "LaCl3⁺": "doublet", "LaCl3⁻": "doublet"}, "in_ωB97M-V_eV": {"adiabatic ionisation energy": 10.12, "adiabatic electron affinity": 1.35}}, {"species": "NMe3", "name": "trimethylamine", "spins": {"NMe3": "singlet", "NMe3⁺": "doublet"}, "in_ωB97M-V_eV": {"adiabatic ionisation energy": 7.72}, "notes": ["No form of NMe3⁻ was found that holds its electron and lies less than 1 eV above NMe3, in ωB97X-D3(BJ) and without zero-point energy."]}], "thresholds": [{"bond dissociation energy at 0 K": "LaCl3(NMe3) → LaCl3 + NMe3", "eV": {"ωB97M-V": 1.5, "PBE0-D3(BJ)": 1.48, "r²SCAN-D4": 1.44, "B2GP-PLYP-D3(BJ)": 1.65}, "agreement": "They agree on its sign, and span 0.21 eV (14% of ωB97M-V's).", "of_which_eV": {"zero-point": -0.06, "spin–orbit": 0.0}}, {"dissociative ionisation": "e⁻ + LaCl3(NMe3) → LaCl3⁺ + NMe3 + 2 e⁻", "eV": {"ωB97M-V": 11.62, "PBE0-D3(BJ)": 11.42, "r²SCAN-D4": 11.31, "B2GP-PLYP-D3(BJ)": 11.76}, "agreement": "They agree on its sign, and span 0.45 eV (4% of ωB97M-V's).", "of_which_eV": {"zero-point": -0.06, "spin–orbit": -0.01}, "dissociation_energy_of_LaCl3(NMe3)⁺_into_these_in_ωB97M-V_eV": 3.07}, {"dissociative ionisation": "e⁻ + LaCl3(NMe3) → LaCl3 + NMe3⁺ + 2 e⁻", "eV": {"ωB97M-V": 9.22, "PBE0-D3(BJ)": 9.04, "r²SCAN-D4": 8.9, "B2GP-PLYP-D3(BJ)": 9.36}, "agreement": "They agree on its sign, and span 0.46 eV (5% of ωB97M-V's).", "of_which_eV": {"zero-point": -0.11, "spin–orbit": 0.0}, "dissociation_energy_of_LaCl3(NMe3)⁺_into_these_in_ωB97M-V_eV": 0.67}, {"dissociative attachment": "e⁻ + LaCl3(NMe3) → LaCl3⁻ + NMe3", "eV": {"ωB97M-V": 0.14, "PBE0-D3(BJ)": 0.02, "r²SCAN-D4": -0.06, "B2GP-PLYP-D3(BJ)": 0.19}, "agreement": "They disagree on its sign, and span 0.25 eV (179% of ωB97M-V's).", "of_which_eV": {"zero-point": -0.07, "spin–orbit": 0.01}, "dissociation_energy_of_LaCl3(NMe3)⁻_into_these_in_ωB97M-V_eV": 0.58}, {"ion pair": "e⁻ + LaCl3(NMe3) → LaCl3⁻ + NMe3⁺ + e⁻", "eV": {"ωB97M-V": 7.87, "PBE0-D3(BJ)": 7.58, "r²SCAN-D4": 7.41, "B2GP-PLYP-D3(BJ)": 7.89}, "agreement": "They agree on its sign, and span 0.48 eV (6% of ωB97M-V's).", "of_which_eV": {"zero-point": -0.12, "spin–orbit": 0.01}}]}], "notes": ["In ωB97M-V the lowest dissociative ionisation here is e⁻ + LaCl3(NMe3) → LaCl3 + NMe3⁺ + 2 e⁻, at 9.22 eV. It's the lowest in the other methods too.", "In ωB97M-V the lowest dissociative attachment here is e⁻ + LaCl3(NMe3) → LaCl3⁻ + NMe3, at 0.14 eV. It's the lowest in the other methods too."]}, "structures": [{"species": "LaCl3(NMe3)", "spin": "singlet", "in_ωB97X-D3(BJ)": {"parts": [{"part": "La", "count": 1, "Hirshfeld_charge_e": 0.73}, {"part": "Cl", "count": 3, "distances_Å": {"La–Cl": 2.63}, "Hirshfeld_charge_e": -0.35}, {"part": "NMe3", "count": 1, "distances_Å": {"La–N": 2.549}, "Hirshfeld_charge_e": 0.33}], "angles_degrees": {"Cl–La–Cl": [120], "Cl–La–N": [93]}, "zero_point_energy_eV": 3.432, "atoms_Å": "La 0.000 0.000 0.000; Cl 0.555 1.285 -2.226; Cl -1.364 -2.247 -0.097; Cl 0.473 1.144 2.320; C 3.303 -0.194 0.100; N 2.243 -1.211 0.009; C 2.337 -1.971 -1.248; C 2.259 -2.106 1.178; H 4.304 -0.662 0.099; H 3.228 0.490 -0.759; H 3.178 0.383 1.028; H 2.279 -1.277 -2.100; H 3.289 -2.530 -1.304; H 1.501 -2.683 -1.309; H 3.211 -2.664 1.237; H 1.428 -2.823 1.101; H 2.135 -1.512 2.096"}}, {"species": "LaCl3(NMe3)⁺", "spin": "doublet", "⟨S²⟩_in_ωB97M-V": 0.75, "starts_relaxed": {"by the learned potential": 20, "by DFT": 2}, "in_ωB97X-D3(BJ)": {"parts": [{"part": "La", "count": 1, "Hirshfeld_charge_e": 0.99, "Hirshfeld_spin": 0.0}, {"part": "Cl", "count": 3, "distances_Å": {"La–Cl": 2.576}, "Hirshfeld_charge_e": -0.28, "Hirshfeld_spin": 0.0}, {"part": "NMe3", "count": 1, "distances_Å": {"La–N": 4.303}, "Hirshfeld_charge_e": 0.87, "Hirshfeld_spin": 0.99}], "angles_degrees": {"Cl–La–Cl": [99, 100], "Cl–La–N": [61, 62]}, "zero_point_energy_eV": 3.367, "atoms_Å": "La 0.000 0.000 0.000; Cl 1.729 0.589 -1.816; Cl -0.009 -2.564 -0.258; Cl 1.512 0.216 2.073; C 4.491 -0.806 0.045; N 3.778 -2.059 -0.022; C 3.468 -2.646 -1.303; C 3.416 -2.748 1.194; H 5.452 -0.977 0.563; H 4.655 -0.405 -0.961; H 3.898 -0.099 0.650; H 2.884 -1.914 -1.888; H 4.414 -2.835 -1.841; H 2.899 -3.572 -1.172; H 3.924 -3.728 1.206; H 2.327 -2.929 1.180; H 3.695 -2.152 2.070"}}, {"species": "LaCl3(NMe3)⁻", "spin": "doublet", "⟨S²⟩_in_ωB97M-V": 0.75, "starts_relaxed": {"by the learned potential": 20, "by DFT": 3}, "in_ωB97X-D3(BJ)": {"parts": [{"part": "La", "count": 1, "Hirshfeld_charge_e": 0.24, "Hirshfeld_spin": 0.83}, {"part": "Cl", "count": 2, "distances_Å": {"La–Cl": 2.712}, "Hirshfeld_charge_e": -0.4, "Hirshfeld_spin": 0.01}, {"part": "Cl", "count": 1, "distances_Å": {"La–Cl": 2.686}, "Hirshfeld_charge_e": -0.43, "Hirshfeld_spin": 0.02}, {"part": "NMe3", "count": 1, "distances_Å": {"La–N": 2.795}, "Hirshfeld_charge_e": -0.01, "Hirshfeld_spin": 0.13}], "angles_degrees": {"Cl–La–Cl": [105, 123], "Cl–La–N": [79, 170]}, "zero_point_energy_eV": 3.416, "atoms_Å": "La 0.000 0.000 0.000; Cl 0.919 1.256 -2.221; Cl -1.152 -2.452 -0.053; Cl -1.886 1.630 1.001; C 3.409 -0.757 -0.687; N 2.209 -1.594 -0.623; C 1.935 -2.196 -1.931; C 2.371 -2.635 0.394; H 4.305 -1.362 -0.941; H 3.270 0.027 -1.444; H 3.567 -0.274 0.289; H 1.789 -1.399 -2.675; H 2.773 -2.847 -2.257; H 1.016 -2.798 -1.869; H 3.242 -3.285 0.165; H 1.460 -3.248 0.441; H 2.524 -2.162 1.376"}}], "notes_on_the_results": {"doubts": ["The methods disagree on the spin of LaCl2(NMe3)⁻: the triplet is lower in PBE0-D3(BJ), by up to 0.04 eV. The relaxed LaCl2(NMe3)⁻ is taken as the singlet in every method."]}, "run_times": ["ωB97X-D3(BJ) relaxations of a neutral species, with its vibrations, and its single points in four functionals and with spin–orbit coupling, and its ions at that structure, its Hartree–Fock orbitals and its dipole in small fields, in PySCF, 2 runs (16 to 17 atoms): 3,266 to 4,771 s each on 8 vCPUs (AMD EPYC).", "search over the ions' shapes, conformers and spins, with the learned potential OrbMol-v2, 4 runs (4 to 17 atoms): 17 to 79 s each on 4 vCPUs (AMD EPYC).", "ωB97X-D3(BJ) relaxations of a cation, with its vibrations, and its single points in four functionals and with spin–orbit coupling, in PySCF, 2 runs (16 to 17 atoms): 916 to 1,277 s each on 8 vCPUs (AMD EPYC).", "ωB97X-D3(BJ) relaxations of an anion, with its vibrations, and its single points in four functionals and with spin–orbit coupling, in PySCF, 2 runs (16 to 17 atoms): 2,031 to 3,303 s each on 8 vCPUs (AMD EPYC, Intel Xeon).", "search over shapes, conformers and spins, with the learned potential OrbMol-v2 (16 atoms): 44 s on 4 vCPUs (AMD EPYC).", "ωB97X-D3(BJ) relaxations of a neutral species, with its vibrations, and its single points in four functionals and with spin–orbit coupling, and its ions at that structure, its Hartree–Fock orbitals and its dipole in small fields, in PySCF, 3 runs (1 to 13 atoms): 20 to 507 s each on 4 vCPUs (AMD EPYC, Intel Xeon).", "ωB97X-D3(BJ) relaxations of a cation, with its vibrations, and its single points in four functionals and with spin–orbit coupling, in PySCF, 3 runs (1 to 13 atoms): 14 to 584 s each on 4 vCPUs (AMD EPYC).", "ωB97X-D3(BJ) relaxations of an anion, with its vibrations, and its single points in four functionals and with spin–orbit coupling, in PySCF, 2 runs (1 to 4 atoms): 13 to 550 s each on 4 vCPUs (AMD EPYC).", "ωB97X-D3(BJ) relaxations of an anion, in PySCF (13 atoms): 129 s on 4 vCPUs (AMD EPYC)."]}